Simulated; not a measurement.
{"formula": "YbS", "space_group": "Fm-3m", "property": "electron–phonon coupling and superconductivity", "method": {"name": "An attempt at harmonic phonons and their coupling to the electrons by linear response in PBEsol, with spin–orbit coupling, and then at the isotropic Eliashberg equations, with an assumed μ* of 0.13, the conventional value (arXiv:cond-mat/9604124), which we take at the phonons' root mean square energy", "program": "dft", "known_error": "In our tests on 11 heavy superconductors it gave 0.4 to 3.4 times the measured transition temperatures, and typically 0.8 times, but no crystal in those tests has f electrons among its bands. Those runs had passed the checks that this one failed."}, "notes": ["The second relaxation has no spin–orbit coupling.", "It's in PBEsol since we don't run r²SCAN's linear response with spin–orbit coupling.", "The remaining notes are on the crystal's structure and ground state.", "r²SCAN binds trivalent Yb too weakly, by about 0.6 eV for each Yb atom beyond its usual error, and divalent YbCl₂ by 0.4, in our tests against measurement."], "caution": "Some of these results are doubtful; see the notes after them.", "values": {"electron_phonon_coupling_lambda": null, "superconducting_temperature_K": null}, "structure": {"cell": {"a": 5.558}, "sites": [["Yb", "4a", 0, 0, 0], ["S", "4b", 0.5, 0.5, 0.5]], "relaxed_in": "r²SCAN", "starting_structure": "a measured one from the Crystallography Open Database"}, "ground_state": {"method": "r²SCAN", "program": "dft", "energy_above_hull_meV_per_atom": 0, "magnetic_order": "none"}, "notes_on_the_results": {"notes": ["No value is given. It is a semimetal or a poor metal, with a plasma energy of 0.9 eV in PBEsol, whose few carriers depend too much on the functional and the mesh.", "The run's numbers follow all the same. They may be far off.", "The DFT code relaxed the crystal again in PBEsol, where its volume is 4.9% smaller. Linear response gave its harmonic phonons and their coupling to the electrons, with spin–orbit coupling, on a mesh that stands for a supercell 15 Å wide. The electrons' smearing of 0.4 eV, with which the phonons were calculated, can hide a weak charge-density wave. For the sums over the Fermi surface, the phonons and their coupling were interpolated onto a much denser mesh.", "Coupling: λ = 0.02, with 0.82 states per eV per atom at PBEsol's Fermi level. The phonons that couple have a logarithmic mean of 18.9 meV and a root mean square of 25.8 meV, so λ⟨ω²⟩ = 10 meV². That product goes inversely as the mass of the atoms that move, so it weighs light atoms most, and compares the strength of scattering only between crystals of like masses. The highest phonon is 35.6 meV.", "Phonons under 31.1 meV give half of λ. By wavevector, the 11% of the zone that couples most strongly gives half. The three lowest of the 6 branches give 39%. By the atoms that move, Yb gives 0.01 and S gives 0.01.", "Transition: the isotropic Eliashberg equations give none down to 0.1 K with an assumed repulsion of μ* = 0.13, or even 0.10.", "The coupling makes the electrons 1 + λ = 1.02 times as heavy, and with that their heat capacity over the temperature is γ = 3.93 mJ/(mol K²) per formula unit. The bands alone give a plasma energy of E = 0.9 eV and a Fermi speed of v = 0.09 × 10⁶ m/s, in the mean over directions. With no isotropic transition, no gap, penetration depth or coherence length is given.", "With an eighth of the points on the mesh for the Fermi surface, λ comes out 20% higher. That is usually mostly the coarser mesh's own error, and no error bar. The density of states on the mesh for the Fermi surface is 12% above the converged one, so λ is probably about as much too high. The figure that is given for the states at the Fermi level is the converged one, and not the mesh's. The phonons' own mesh wasn't refined.", "PBEsol treats the f electrons of Yb as ordinary band electrons, which is wrong where they are nearly localised. Their repulsion, which is left out, makes them heavier, and can break pairs or bind them without phonons, so the real heat capacity and transition may be quite different. Semilocal functionals put Yb's filled 4f levels too high, which makes metals of some of its compounds that are really insulators, and this may be one.", "The remaining notes are on the crystal's structure and ground state.", "Its volume ends 6% smaller than in the measured structure from which it began, which is beyond the usual error.", "r²SCAN puts ytterbium's filled 4f states too high, which often closes a gap. In that functional the crystal's electrons nearly fill whole bands, so the real one may well be a semiconductor.", "Spin–orbit coupling takes the ground state's density of states at the Fermi level from 0.51 to 1.00 per eV per atom. So large a change may come from a sharp peak, and is then unreliable."]}, "run_times": {"this_property": ["PBEsol single point (2 atoms, 6×6×6 k-mesh): 3 s on 4 vCPUs (Intel Xeon).", "PBEsol relaxation, 2 runs (2 atoms): 4 s (13×13×13 k-mesh, 5 steps) and 8 s (17×17×17 k-mesh, 4 steps) on 4 vCPUs (Intel Xeon).", "PBEsol+SOC DFPT electron–phonon coupling with its ground state, Boltzmann resistivity and Eliashberg equations (2 atoms, 12×12×12 k-mesh, 4×4×4 q-mesh, 30×30×30 fine k- and q-mesh): 5.3 min on 60 vCPUs (AMD EPYC).", "Together these used 5.3 vCPU-hours."]}}